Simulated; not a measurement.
{"fragment": "Ni(CO)2", "formula": "NiC2O2", "face": "NiAl(100)", "about": "Part of a network of reactions for the thermal atomic layer deposition of NiAl on itself. The slab was cut from the crystal at rev-vdW-DF2's lattice (a = 2.881 Å), and is 8.6 Å thick, with its lowest 57% of atoms held and Al outermost. In rev-vdW-DF2 its surface energy is 26% above that of the lowest face that was tried, (110), at chemical potentials midway between those of the film's equilibria with its two neighbouring solids. In rev-vdW-DF2's tests of this slab with Cl, CO and an adatom, a finer k-mesh than the energies' moved an energy of adsorption by up to 0.02 eV (1.4%), a wider cell (where the site was the same) by 0.007 eV (0.4%), and more held layers by 0.03 eV (1.9%), where the percentages are of those energies' mean size.", "method": "Plane-wave PAW DFT. rev-vdW-DF2 made the structures and vibrations, from starts that learned potentials proposed, and r²SCAN+rVV10, optB88-vdW and RPBE are single points on those structures. optB88-vdW is close kin to rev-vdW-DF2, so their agreement shows little, and RPBE has no dispersion, so it binds large fragments too weakly. A star marks what is adsorbed. Each fragment is alone in its cell on a clean face, where a film that grows is crowded and rough. Energies are electronic, with no zero-point energy unless they say so. The slab is Al48Ni36, with its lowest 48 atoms held, in a cell of 1.00 nm² by 25 Å, with a dipole correction. Its k-mesh is 2×2 shifted for structures and 3×3 shifted for energies, which are extrapolated from a Gaussian smearing of 0.2 eV. Each energy had a search for lower electronic states. rev-vdW-DF2's also tested for a magnet, and the other methods have spin only where it found one. Free molecules and solids were relaxed in rev-vdW-DF2 too, in cells and meshes of their own, and each method has one cutoff for them and the slab. Atoms count as bonded within 1.22 times the sum of their covalent radii plus 0.1 Å, and hollows of different stacking aren't told apart. Wavenumbers are with the slab held still, so by the reduced mass the stretch of a bond to one of its atoms is too low, by up to about half where that atom is much the lighter.", "search": "The learned potential PET-MAD relaxed 112 starts, which were made by docking it at random sites. It then tried 96 changes to the lowest. Another learned potential relaxed 144 more starts. DFT relaxed 5 of the proposed structures.", "known_errors": ["Against 9 binding energies of H, O and small molecules on Ru, Rh and Ir, derived from measurements, the mean absolute error was 0.33 eV (29% of the mean size) in rev-vdW-DF2, 0.49 (43%) in r²SCAN+rVV10, 0.33 (29%) in optB88-vdW and 0.29 (25%) in RPBE. In rev-vdW-DF2, all of them were too strong. RPBE's error is mostly that of NH₃ and two alkanes, which it binds too weakly or not at all. In rev-vdW-DF2, 7 differences between them of over 0.2 eV (0.61 on average) were 25% off, and 100% had the right sign. So rev-vdW-DF2 missed our pass mark (0.2 eV and 25%, with differences under 50% off and 85% right in sign). Trends between faces are barely tested. No measured case had a halogen, a precursor or a large ligand, or was on Mo or a compound.", "In all 26 whole reactions that were checked against tabulated enthalpies (of metal halides, carbonyls and RuO₄), all four methods put the way from the gaseous precursor to the film too far uphill, by a mean 1.6 to 1.9 eV a molecule (47% to 57% of the mean size). Their spread doesn't show this error, and how it's shared among the steps is unknown.", "A random 75 early fragments were searched again, about three times as hard and from another seed. In rev-vdW-DF2 that found a state over 0.1 eV lower (3% of a mean formation energy) in 6 of them, by at most 0.8 eV. The larger ones among them had had about 50 to 65 starts on PET-MAD, where later ones have 112."], "first_starts_that_became_something_else_on_PET-MAD": {"Ni(CO)* + CO*": 5, "Ni* + 2 CO*": 1, "Ni(OCCO)*": 1}, "formation_energy_eV": {"reaction": "Ni(solid) + 2 CH4(g) + 2 H2O(g) → Ni(CO)2* + 6 H2(g)", "rev-vdW-DF2": 1.68, "r²SCAN+rVV10": 2.05, "optB88-vdW": 1.49, "RPBE": 2.18, "range": "0.69 eV, 37% of their mean size (0.56 eV without RPBE)", "signs": "agree"}, "in_rev-vdW-DF2": {"bonded": "Ni to 4 Al and 1 Ni", "bonds_to_the_slab_Å": {"Ni1–Al(s)": [2.44, 2.44, 2.44, 2.44], "Ni1–Ni(s)": [2.72]}, "own_bonds_Å": {"Ni1–C2": 1.77, "C2–O3": 1.16, "Ni1–C4": 1.77, "C4–O5": 1.16}, "bader_charge_e": -1.75, "bader_charges_e": {"Ni1": -1.05, "C2": 0.77, "O3": -1.12, "C4": 0.77, "O5": -1.12}, "work_function_eV": {"clean": 4.22, "with_it": 4.68}, "d_band_centre_of_the_bonded_atoms_when_clean_eV": -1.98, "largest_move_of_a_slab_atom_Å": 0.09, "wavenumbers_cm-1": "41 55 63 89 138 156 179 318 380 409 486 494 517 1939 1960", "poses_and_their_eV_above_it_on_the_structures_mesh": [["Ni to 4 Al and 1 Ni", 0.0], ["Ni to 4 Al and 1 Ni; C to 4 Al and 1 Ni; O to 2 Al", 0.07]], "structure_Å": "Ni1 0.00 0.00 1.36; C2 0.80 1.20 2.39; O3 1.28 1.91 3.17; C4 -0.80 -1.19 2.39; O5 -1.28 -1.91 3.17; Ni(s) 0.00 0.00 -1.36; Al(s) -0.46 1.99 0.02; Al(s) 2.02 0.35 0.02; Al(s) -2.02 -0.35 0.02; Al(s) 0.46 -1.99 0.02"}, "run_times": ["a search for a fragment's poses with the learned potential PET-MAD (89 atoms): 705 s on 16 vCPUs (AMD EPYC).", "relaxations with a learned potential, and not DFT (89 atoms): 23 s on one shared H100.", "rev-vdW-DF2 relaxation of a slab, 6 runs (84 to 89 atoms): 53 to 368 s each on 16 vCPUs (AMD EPYC, Intel Xeon).", "rev-vdW-DF2 single point on a slab, with a search for lower electronic states, 4 runs (84 to 89 atoms): 25 to 739 s each on 16 vCPUs (AMD EPYC, Intel Xeon).", "r²SCAN+rVV10 single point on a slab, with a search for lower electronic states, 2 runs (84 to 89 atoms): 116 to 214 s each on 16 vCPUs (AMD EPYC, Intel Xeon).", "optB88-vdW single point on a slab, with a search for lower electronic states, 2 runs (84 to 89 atoms): 37 to 116 s each on 16 vCPUs (AMD EPYC, Intel Xeon).", "RPBE single point on a slab, with a search for lower electronic states, 2 runs (84 to 89 atoms): 36 to 58 s each on 16 vCPUs (AMD EPYC, Intel Xeon).", "rev-vdW-DF2 force constants of an adsorbate by finite differences in the DFT code (89 atoms): 790 s on 16 vCPUs (Intel Xeon)."]}